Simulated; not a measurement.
{"formula": "Sc2S3", "space_group": "P-1", "property": "infrared spectrum", "method": {"name": "r²SCAN, from the harmonic vibrations at Γ and the Born charges", "program": "dft", "known_error": "In our tests of r²SCAN on 200 measured infrared and Raman lines of 41 crystals, half of the frequencies were within 1.6% and nine in ten within 7%, soft ones worst, but no intensity was compared with a measurement."}, "notes": ["By symmetry, the optical modes are 27Ag, seen in Raman spectra alone; and 30Au, seen in infrared spectra alone.", "Only a few kinds of bond are examined in naming a mode's motion, so it may also stretch others.", "The lines are at their harmonic, transverse frequencies. Stability away from Γ wasn't calculated. Intensities are areas, averaged over directions and for a mole of the formula as it's written. A relative one has the largest as 100, and is null where symmetry forbids the line. Only the main shares of the kinetic energy are given.", "The remaining notes are on the crystal's structure and ground state.", "The gap in r²SCAN is typically 20 to 30% too narrow, by our tests."], "caution": "Some of these results are doubtful; see the notes after them.", "structure": {"cell": {"a": 6.41, "b": 6.409, "c": 12.266, "alpha": 79.98, "beta": 85.02, "gamma": 60.04}, "sites": [["Sc", "1a", 0, 0, 0], ["Sc", "1g", 0, 0.5, 0.5], ["Sc", "2i", 0.3324, 0.3327, 0], ["Sc", "2i", 0.3329, 0.8409, 0.4778], ["Sc", "2i", 0.3349, 0.7474, 0.7531], ["S", "2i", 0.0086, 0.7069, 0.8806], ["S", "2i", 0.0258, 0.1134, 0.6186], ["S", "2i", 0.3214, 0.4858, 0.6185], ["S", "2i", 0.3335, 0.0309, 0.8806], ["S", "2i", 0.343, 0.6171, 0.1213], ["S", "2i", 0.3467, 0.218, 0.3815]], "relaxed_in": "r²SCAN", "starting_structure": "a guess, made by putting other elements into another crystal's structure, and relaxing or resizing it with learned potentials"}, "values": {"infrared_active_lines": 30, "strongest_line_cm-1": 201, "its_intensity_km_per_mol": 676, "total_intensity_km_per_mol": 4208, "highest_polar_longitudinal_frequency_cm-1": 406, "lines": [{"frequency_cm-1": 72, "symmetry": "Au", "relative_intensity": 0, "raman_active": false, "kinetic_energy": "Sc 51%, S 49%"}, {"frequency_cm-1": 73, "symmetry": "Au", "relative_intensity": 0, "raman_active": false, "kinetic_energy": "S 50%, Sc 50%"}, {"frequency_cm-1": 124, "symmetry": "Au", "relative_intensity": 0, "raman_active": false, "kinetic_energy": "S 56%, Sc 44%"}, {"frequency_cm-1": 130, "symmetry": "Au", "relative_intensity": 0, "raman_active": false, "kinetic_energy": "Sc 70%, S 30%"}, {"frequency_cm-1": 133, "symmetry": "Au", "relative_intensity": 7, "raman_active": false, "kinetic_energy": "Sc 78%, S 22%"}, {"frequency_cm-1": 133, "symmetry": "Ag", "relative_intensity": null, "raman_active": true, "kinetic_energy": "Sc 79%, S 21%"}, {"frequency_cm-1": 135, "symmetry": "Ag", "relative_intensity": null, "raman_active": true, "kinetic_energy": "Sc 82%, S 18%"}, {"frequency_cm-1": 144, "symmetry": "Ag", "relative_intensity": null, "raman_active": true, "kinetic_energy": "Sc 74%, S 26%"}, {"frequency_cm-1": 150, "symmetry": "Au", "relative_intensity": 4, "raman_active": false, "kinetic_energy": "Sc 85%"}, {"frequency_cm-1": 150, "symmetry": "Au", "relative_intensity": 3, "raman_active": false, "kinetic_energy": "Sc 84%, S 16%"}, {"frequency_cm-1": 154, "symmetry": "Ag", "relative_intensity": null, "raman_active": true, "kinetic_energy": "Sc 66%, S 34%"}, {"frequency_cm-1": 187, "symmetry": "Au", "relative_intensity": 11, "raman_active": false, "kinetic_energy": "S 69%, Sc 31%"}, {"frequency_cm-1": 188, "symmetry": "Au", "relative_intensity": 14, "raman_active": false, "kinetic_energy": "S 69%, Sc 31%"}, {"frequency_cm-1": 189, "symmetry": "Ag", "relative_intensity": null, "raman_active": true, "kinetic_energy": "S 63%, Sc 37%"}, {"frequency_cm-1": 191, "symmetry": "Au", "relative_intensity": 31, "raman_active": false, "kinetic_energy": "Sc 56%, S 44%"}, {"frequency_cm-1": 191, "symmetry": "Ag", "relative_intensity": null, "raman_active": true, "kinetic_energy": "S 70%, Sc 30%"}, {"frequency_cm-1": 191, "symmetry": "Ag", "relative_intensity": null, "raman_active": true, "kinetic_energy": "S 74%, Sc 26%"}, {"frequency_cm-1": 198, "symmetry": "Ag", "relative_intensity": null, "raman_active": true, "kinetic_energy": "S 60%, Sc 40%"}, {"frequency_cm-1": 199, "symmetry": "Au", "relative_intensity": 20, "raman_active": false, "kinetic_energy": "Sc 52%, S 48%"}, {"frequency_cm-1": 201, "symmetry": "Au", "relative_intensity": 100, "raman_active": false, "kinetic_energy": "Sc 65%, S 35%"}, {"frequency_cm-1": 219, "symmetry": "Ag", "relative_intensity": null, "raman_active": true, "kinetic_energy": "S 87%"}, {"frequency_cm-1": 220, "symmetry": "Ag", "relative_intensity": null, "raman_active": true, "kinetic_energy": "S 84%, Sc 16%"}, {"frequency_cm-1": 226, "symmetry": "Au", "relative_intensity": 0, "raman_active": false, "kinetic_energy": "S 97%"}, {"frequency_cm-1": 228, "symmetry": "Ag", "relative_intensity": null, "raman_active": true, "kinetic_energy": "S 93%"}, {"frequency_cm-1": 233, "symmetry": "Ag", "relative_intensity": null, "raman_active": true, "kinetic_energy": "Sc 54%, S 46%"}, {"frequency_cm-1": 236, "symmetry": "Au", "relative_intensity": 88, "raman_active": false, "kinetic_energy": "S 54%, Sc 46%", "motion": "stretches Sc–S"}, {"frequency_cm-1": 236, "symmetry": "Ag", "relative_intensity": null, "raman_active": true, "kinetic_energy": "S 81%, Sc 19%"}, {"frequency_cm-1": 241, "symmetry": "Au", "relative_intensity": 58, "raman_active": false, "kinetic_energy": "S 61%, Sc 39%"}, {"frequency_cm-1": 243, "symmetry": "Ag", "relative_intensity": null, "raman_active": true, "kinetic_energy": "S 91%"}, {"frequency_cm-1": 250, "symmetry": "Au", "relative_intensity": 11, "raman_active": false, "kinetic_energy": "S 68%, Sc 32%", "motion": "stretches Sc–S"}, {"frequency_cm-1": 250, "symmetry": "Au", "relative_intensity": 43, "raman_active": false, "kinetic_energy": "S 58%, Sc 42%", "motion": "stretches Sc–S"}, {"frequency_cm-1": 250, "symmetry": "Ag", "relative_intensity": null, "raman_active": true, "kinetic_energy": "S 69%, Sc 31%", "motion": "stretches Sc–S"}, {"frequency_cm-1": 254, "symmetry": "Au", "relative_intensity": 34, "raman_active": false, "kinetic_energy": "S 65%, Sc 35%", "motion": "stretches Sc–S"}, {"frequency_cm-1": 254, "symmetry": "Ag", "relative_intensity": null, "raman_active": true, "kinetic_energy": "S 79%, Sc 21%"}, {"frequency_cm-1": 256, "symmetry": "Au", "relative_intensity": 12, "raman_active": false, "kinetic_energy": "S 61%, Sc 39%", "motion": "stretches Sc–S"}, {"frequency_cm-1": 256, "symmetry": "Au", "relative_intensity": 44, "raman_active": false, "kinetic_energy": "S 54%, Sc 46%", "motion": "stretches Sc–S"}, {"frequency_cm-1": 258, "symmetry": "Ag", "relative_intensity": null, "raman_active": true, "kinetic_energy": "S 80%, Sc 20%", "motion": "stretches Sc–S"}, {"frequency_cm-1": 260, "symmetry": "Au", "relative_intensity": 22, "raman_active": false, "kinetic_energy": "S 54%, Sc 46%", "motion": "stretches Sc–S"}, {"frequency_cm-1": 265, "symmetry": "Ag", "relative_intensity": null, "raman_active": true, "kinetic_energy": "S 74%, Sc 26%"}, {"frequency_cm-1": 270, "symmetry": "Ag", "relative_intensity": null, "raman_active": true, "kinetic_energy": "S 79%, Sc 21%", "motion": "stretches Sc–S"}, {"frequency_cm-1": 272, "symmetry": "Ag", "relative_intensity": null, "raman_active": true, "kinetic_energy": "S 95%"}, {"frequency_cm-1": 287, "symmetry": "Ag", "relative_intensity": null, "raman_active": true, "kinetic_energy": "S 75%, Sc 25%", "motion": "stretches Sc–S"}, {"frequency_cm-1": 290, "symmetry": "Au", "relative_intensity": 36, "raman_active": false, "kinetic_energy": "S 72%, Sc 28%", "motion": "stretches Sc–S"}, {"frequency_cm-1": 293, "symmetry": "Au", "relative_intensity": 1, "raman_active": false, "kinetic_energy": "S 84%, Sc 16%", "motion": "stretches Sc–S"}, {"frequency_cm-1": 297, "symmetry": "Au", "relative_intensity": 25, "raman_active": false, "kinetic_energy": "S 67%, Sc 33%", "motion": "stretches Sc–S"}, {"frequency_cm-1": 302, "symmetry": "Au", "relative_intensity": 7, "raman_active": false, "kinetic_energy": "S 74%, Sc 26%", "motion": "stretches Sc–S"}, {"frequency_cm-1": 303, "symmetry": "Au", "relative_intensity": 13, "raman_active": false, "kinetic_energy": "S 72%, Sc 28%", "motion": "stretches Sc–S"}, {"frequency_cm-1": 304, "symmetry": "Ag", "relative_intensity": null, "raman_active": true, "kinetic_energy": "S 73%, Sc 27%", "motion": "stretches Sc–S"}, {"frequency_cm-1": 305, "symmetry": "Ag", "relative_intensity": null, "raman_active": true, "kinetic_energy": "S 65%, Sc 35%", "motion": "stretches Sc–S"}, {"frequency_cm-1": 308, "symmetry": "Ag", "relative_intensity": null, "raman_active": true, "kinetic_energy": "S 71%, Sc 29%", "motion": "stretches Sc–S"}, {"frequency_cm-1": 309, "symmetry": "Au", "relative_intensity": 6, "raman_active": false, "kinetic_energy": "S 75%, Sc 25%", "motion": "stretches Sc–S"}, {"frequency_cm-1": 311, "symmetry": "Ag", "relative_intensity": null, "raman_active": true, "kinetic_energy": "Sc 66%, S 34%", "motion": "stretches Sc–S"}, {"frequency_cm-1": 313, "symmetry": "Au", "relative_intensity": 14, "raman_active": false, "kinetic_energy": "Sc 54%, S 46%", "motion": "stretches Sc–S"}, {"frequency_cm-1": 343, "symmetry": "Ag", "relative_intensity": null, "raman_active": true, "kinetic_energy": "S 95%", "motion": "stretches Sc–S"}, {"frequency_cm-1": 354, "symmetry": "Au", "relative_intensity": 15, "raman_active": false, "kinetic_energy": "Sc 75%, S 25%", "motion": "stretches Sc–S"}, {"frequency_cm-1": 376, "symmetry": "Ag", "relative_intensity": null, "raman_active": true, "kinetic_energy": "S 64%, Sc 36%", "motion": "stretches Sc–S"}, {"frequency_cm-1": 402, "symmetry": "Au", "relative_intensity": 0, "raman_active": false, "kinetic_energy": "S 56%, Sc 44%", "motion": "stretches Sc–S"}]}, "ground_state": {"method": "r²SCAN", "program": "dft", "energy_above_hull_meV_per_atom": 12, "magnetic_order": "none"}, "notes_on_the_results": {"notes": ["The second strongest line, at 236 cm⁻¹, is 88% as strong as the strongest, so a small error could make them change places.", "The Born charges, as means over directions and each element's atoms, are 3.90 for Sc and −2.60 for S. A line's dipole needn't follow from the mean Born charges, since their principal values run from 2.31 to 6.67 for Sc and from −3.72 to −1.61 for S.", "The remaining notes are on the crystal's structure and ground state.", "The crystal lies 12 meV per atom above another structure of this formula, one from the Materials Project in space group Fddd."]}, "run_times": {"this_property": ["r²SCAN DFPT Γ-point phonons, permittivity and Born charges with their ground state (20 atoms, 40 k-points, further k-points of its own for the field's response): 1.8 min on 16 vCPUs (AMD EPYC)."]}}